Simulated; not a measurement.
{"formula": "RbMgBe3F9", "space_group": "P-6c2", "property": "relaxed structure and formation energy", "method": {"name": "r²SCAN", "program": "dft", "known_error": "On oxides and halides in our tests, it missed measured formation enthalpies by 0.07 eV per atom and volumes by 1% on average. Its competing phases and elements may have used any of our builds. Put on one zero, their energies agreed within 0.13 meV per atom in nine of ten, but about one magnetic run in fifty ended in another state."}, "notes": ["A learned potential took the relaxation's first steps, and DFT finished it. No distortion of lower symmetry was looked for, except any that an order of spins or orbitals brings, so the crystal may be unstable against one.", "The hull is built from a list of measured and predicted phases of these elements, in the same method. Most of those were relaxed by a learned potential and then loosely by DFT, which in a few left the potential's cell as it was.", "A label such as F1 counts that element's sites, in the structure's order.", "The formation energy is relative to bcc Rb, hcp Mg, hcp Be and F₂ molecules.", "Our list of phases has no other structure of this formula, so none was compared.", "The gap of a halide in r²SCAN is typically 25 to 35% too narrow, by our tests."], "structure": {"cell": {"a": 6.64, "c": 9.597}, "sites": [["Rb", "2a", 0, 0, 0], ["Mg", "2c", "1/3", "2/3", 0], ["Be", "6k", 0.4558, 0.0534, 0.25], ["F", "6k", 0.423, 0.2742, 0.25], ["F", "12l", 0.0861, 0.4271, 0.1184]], "relaxed_in": "r²SCAN", "before_relaxation": {"source": "a guess, made by putting other elements into another crystal's structure, and relaxing or resizing it with learned potentials", "space_group": "P-6c2", "cell": {"a": 6.643, "c": 9.6}, "sites": [["Rb", "2a", 0, 0, 0], ["Mg", "2c", "1/3", "2/3", 0], ["Be", "6k", 0.4556, 0.0536, 0.25], ["F", "6k", 0.4228, 0.2744, 0.25], ["F", "12l", 0.0856, 0.4264, 0.1183]]}}, "values": {"formation_energy_eV_per_atom": -3.557, "energy_above_hull_meV_per_atom": 0, "cohesive_energy_eV_per_atom": 5.11, "band_gap_eV": 8.16, "gap_is_direct": false, "least_direct_gap_eV": 8.25, "density_g_per_cm3": 2.79, "volume_Å3_per_atom": 13.09, "magnetic_order": "none", "dimensions_of_bonding": 3, "is_polar": false, "nearest_neighbours_Å": {"Be–F": 1.53, "Mg–F": 1.98, "Rb–F": 2.84}, "neighbours": {"Rb": "12 F (6 at 2.84 and 6 at 3.44 Å)", "Mg": "6 F at 1.98 Å [MgF₆ octahedron]", "Be": "4 F (2 at 1.53, 1 at 1.57 and 1 at 1.59 Å) [BeF₄ tetrahedron]", "F1": "2 Be at 1.57 and 1.59 Å (134° apart) and 2 Rb at 3.44 Å", "F2": "1 Be at 1.53 Å, 1 Mg at 1.98 Å and 1 Rb at 2.84 Å"}, "shortest_distances_of_other_pairs_Å": {"Be–Be": 2.91, "Mg–Be": 3.31, "Rb–Be": 3.74, "Rb–Mg": 3.83}, "lowest_mixture_of_other_formulas": [{"formula": "Rb2Mg2Be3F12", "space_group": "P2_13", "share_of_atoms": 0.679, "formation_energy_eV_per_atom": -3.571, "structure_is_from": "the Materials Project"}, {"formula": "BeF2", "space_group": "P3_121", "share_of_atoms": 0.321, "formation_energy_eV_per_atom": -3.503, "structure_is_from": "the Materials Project"}], "energy_above_that_mixture_meV_per_atom": -8}, "notes_on_the_results": {"notes": ["Through its 6 F, Mg shares corners with 6 Be. Through its 4 F, Be shares corners with 2 Mg and 2 Be (Be–F–Be 134°). That count leaves out Rb.", "The relaxed crystal is itself among the listed phases, one built by analogy with a form of RbZnBe₃F₉.", "No moments survive from a start with parallel spins.", "The band gap is indirect, from M to Γ. The least direct gap lies at Γ."]}, "run_times": {"relaxation_and_ground_state": ["The learned potential PET-MAD, first guess at the structure, which DFT may not use (28 atoms): 11 s on 4 vCPUs (AMD EPYC).", "r²SCAN single point, 2 runs (28 atoms): 30 s (144 k-points) and 41 s (48 k-points, spin-polarised) on 4 vCPUs (Intel Xeon).", "r²SCAN relaxation (28 atoms, 48 k-points, 4 steps): 10 s on 16 vCPUs (Intel Xeon).", "r²SCAN single point with band energies, 2 runs (28 atoms, 48 k-points): 19 s (bands at 19 k-points) and 21 s (bands at 48 k-points) on 16 vCPUs (Intel Xeon).", "Together these used 19 vCPU-minutes."]}}